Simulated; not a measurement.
{"formula": "SrAl2GeO6", "space_group": "C2/c", "property": "point defect", "of": {"defect": "Li on Sr's site"}, "method": {"name": "r²SCAN supercell at one k-point, searched from several starting structures in PBEsol, corrected for its size, and set against HSE06's band edges", "program": "VASP 6.6.1, with our DFT code for the band edges and the permittivity, and pydefect 0.10.1 for the correction", "known_error": "Twenty-four acceptors' levels were 0.26 eV from measured ones on average, and mostly too deep, and localised holes were up to 0.8 eV too deep; formation energies were 0.5 eV off for Schottky and Frenkel pairs, nearly all in halides, and a like calculation of neutral oxygen vacancies was 0.8 eV off."}, "notes": ["Charges from +1 to −1 were calculated, in a supercell of 80 atoms whose images lie 10.2 Å apart. There, at one mean-value k-point, away from Γ, VASP relaxed ten defect structures with PBEsol, and then, with r²SCAN, the best at each charge that the defect held. A relaxation stops, often at its first step in the second functional, once it is predicted to gain under 4 meV more in the first or 8 meV in the second, and that gain is counted. One that runs out of steps may have up to 50 meV left. The size correction (after Kumagai and Oba) uses a static permittivity of 6.3 to 8.3 by axis.", "The remaining notes are on the crystal's structure and ground state.", "The gap in r²SCAN is typically 20 to 30% too narrow, by our tests."], "caution": "Some of these results are doubtful; see the notes after them.", "values": {"host_band_gap_eV": 5.61, "stable_charges": [0, -1], "further_charges_may_be_stable": true, "transition_levels": [{"charges": "0/-1", "above_valence_band_eV": 1.49, "below_conduction_band_eV": 4.12, "kind": "hole localised at the defect"}], "formation_energy_with_fermi_level_at_valence_band_top_eV": {"0": 2.69, "-1": 4.18}, "formation_energy_with_fermi_level_in_mid_gap_eV": 1.37, "growth_for_these_energies": {"favours_the_defect": "most", "chemical_potentials_from_elements_at_0_K_eV": {"Li": -3.35, "Sr": -5.87}, "in_equilibrium_with": ["the phases into which the crystal would decompose, in its place", "O₂ gas at 1000 K and 1 bar", "solid SrAl₁₂O₁₉ from the Materials Project", "solid Sr₂Al₂GeO₇ (structure by analogy)", "solid Sr₃Al₂Ge₄O₁₄ from our own calculations", "solid LiAl₅O₈ from the Materials Project"]}, "unpaired_electrons": {"0": 1, "-1": 0}, "capture_of_a_carrier": {"charge_before": 0, "captures": "electron", "zero_phonon_line_eV": 4.12, "relaxation_energy_eV": 1.57, "mean_phonon_energy_meV": 63, "huang_rhys_factor": 24.9, "classical_barrier_to_nonradiative_capture_eV": 1.04, "emission_peak_if_radiative_eV": 2.55, "emission_width_at_300_K_eV": 0.81}}, "structure": {"cell": {"a": 9.625, "b": 10.931, "c": 5.618, "beta": 110.07}, "sites": [["Sr", "4e", 0, 0.1542, 0.25], ["Al", "8f", 0.2362, 0.08, 0.8419], ["Ge", "4e", 0, 0.6947, 0.25], ["O", "8f", 0.0779, 0.3739, 0.0439], ["O", "8f", 0.1354, 0.2117, 0.698], ["O", "8f", 0.179, 0.0229, 0.0849]], "relaxed_in": "r²SCAN", "starting_structure": "a calculated one from the Alexandria database"}, "ground_state": {"method": "r²SCAN", "program": "our DFT code", "energy_above_hull_meV_per_atom": 60, "magnetic_order": "none"}, "notes_on_the_results": {"notes": ["Aligned by the mean electrostatic potential, HSE06's valence-band top lies 0.83 eV below r²SCAN's, and its conduction-band bottom 0.29 eV above r²SCAN's, whose gap is 4.49 eV with the supercell's settings. Unless it is said below, a deep level stays put while those edges move, so its depth changes by that edge's shift.", "At the level (0/−1) the hole is localised on a single O (one with 2 Al and 1 Sr neighbours). Its energy is taken from the orbital that it empties, in the distorted cell with that orbital filled, since r²SCAN would spread it out, and moves with the valence-band top from r²SCAN to HSE06. It isn't known whether the defect can turn positive, since no starting structure put a second hole into the first one's distortion.", "At a charge of −1, it has 6 O at 2.11 to 3.00 Å, where Sr had 8 O at 2.49 to 2.88 Å (of which 2 O are now 3.22 to 3.30 Å away). At a charge of 0 the defect has the localised hole. 76% of its orbital is on one O, with 16% on another O nearby. The first O's 2 bonds to Al, of 1.74 Å, lengthen by 0.06 Å, and its bond to Sr, of 2.76 Å, lengthens by 0.52 Å. The O moves 0.38 Å relative to those neighbours. Farther out, one Li at 2.64 Å moves most, by 0.57 Å outwards.", "These energies put the crystal 60 meV per atom above its competing phases of other formulas, so it is taken as level with them, which narrows the chemical potentials' range or fixes them.", "At a charge of 0 the defect can capture an electron from the conduction-band bottom, which frees 4.12 eV. The atoms then move, by 4.6 amu^½ Å in mass-weighted distance, and give 1.57 eV to phonons, so the emission peaks at 2.55 eV. Of that relaxation, 0.42 eV is the correction for the cell's size, mostly for the ions' polarisation beyond it. The motion and its forces are only those within the cell. By the forces that set off that motion, the phonons' mean energy is 63 meV, and so the Huang–Rhys factor is 25. That makes the band 0.74 eV wide at half its height in the cold, and 0.81 eV at 300 K. The two states' parabolas cross 1.0 eV up, which is the classical barrier to capture without light. Any error in HSE06's gap passes into these energies. Stiff modes rule the phonons' mean energy, so the Huang–Rhys factor is a lower bound. The electron is taken from its band's edge, though by this method it first traps itself in this crystal, by 0.81 eV, which would lower the zero-phonon line by as much. In our tests in GaN, this method's emission peaks were 0.15 to 0.9 eV too low.", "By this method a hole also traps itself in the perfect crystal, by 0.72 eV, so no more than the rest of its depth binds it to the defect.", "With the Fermi level at the valence-band top, the formation energy is 3.97 eV at a charge of +1. By these runs that charge is never stable, and in a larger cell the defect may not keep it.", "O₂ is taken as no richer than at 1000 K and 1 bar, and all else is at 0 K. With the Fermi level less than 1.43 eV below the conduction-band bottom its energy is below zero, so it would form until it had pushed the Fermi level back. No growth is in equilibrium with so unstable a crystal. Its own atoms' chemical potentials are on average 0.06 eV higher than those that are used, and one element's may be many times that, which would shift the formation energies, but not the levels.", "Only the nearest neighbours are listed, so longer bonds may be left out. HSE06 often makes so wide a gap too narrow, by a few tenths of an eV or, in the widest, by over 2 eV, so levels may lie further from one edge or both than is given, and one just inside the true gap may be missed. The edges' error also passes into the formation energies of charged states, and of those with a shallow or localised carrier."]}, "run_times": {"this_property": ["Our DFT code, r²SCAN single point (20 atoms, 36 k-points): 25 s on 4 vCPUs (Intel Xeon).", "Our DFT code, HSE06 single point (20 atoms, 24 k-points): 62 s on 16 vCPUs (Intel Xeon).", "Our DFT code, r²SCAN single point with band energies (20 atoms, 75 k-points, bands at 4 k-points): 32 s on 4 vCPUs (Intel Xeon).", "Our DFT code, r²SCAN DFPT Γ-point phonons, permittivity and Born charges with their ground state (20 atoms, 36 k-points, further k-points of its own for the field's response): 82 s on 16 vCPUs (Intel Xeon).", "pydefect, finite-size charge corrections, 16 runs: 2 to 3 s each on 4 vCPUs (AMD EPYC), summing to 37 s.", "Its runs, timed or not, include those on the perfect crystal, and any on an element, but not those behind its hull of competing phases."]}}